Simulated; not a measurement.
{"property": "migration barrier of a dopant or an impurity", "host": "BAs", "host_structure": "zinc-blende", "guest": "Zr", "defect": "interstitial Zr", "charge": 0, "unpaired_electrons": 0, "choice_of_charge": "A rough first look in r²SCAN tried the charges +4, +3, +2, +1 and 0. This one was taken as the lowest of those over part of the gap. It needn't be the stable one at a given Fermi level.", "definition": "The highest point of the lowest path that was found on which the guest can travel without end in at least one direction, counted from the defect's lowest form (a form is a relaxed local minimum), at a fixed charge and spin. As for diffusion in equilibrium, the path needn't pass through that form, though a guest that starts there has to get out of it first. The guest may take a host atom's site while that atom stays beside it (within 3.3 Å for the lowest form, unless the path has a lower one, and about 4.7 Å on the way, or 0.3 Å more in the larger cell). It leaves out the energy to form the defect, and any trapping at others.", "method": "Plane-wave PAW DFT in our DFT code, on the host's r²SCAN lattice, with the supercell fixed and all atoms free. Forms were relaxed from many starts and joined by climbing-image elastic bands, in r²SCAN at 420 eV, in 64 sites with 2×2×2 k-points. The search then went on from its low forms and hops in 216 sites with one mean-value k-point. In all it took 245 relaxations and 240 bands in r²SCAN. r²SCAN's barrier is from single points on the deciding structures, at 520 eV with 2×2×2 k-points. HSE06's adds to each of those the change from r²SCAN to HSE06 in the 64-site cell, where both relaxed the forms and the bands. HSE06 had no search of its own. The barrier has no spin polarisation. Single points at 420 eV, with the searches' k-points, then tested the lowest form and the highest saddle against r²SCAN's triplet and, if that lay under 2.5 eV above, against a start with opposite spins. Warnings about magnetism can come from those. There is no zero-point, thermal, spin–orbit or added dispersion term.", "known_errors": "Against measured barriers of interstitials, r²SCAN missed 13 in covalent semiconductors, mostly silicon, by 0.11 eV on average (at worst 0.75 too low); 5 of H, Li and He in TiO₂, SnO₂ and In₂O₃ by 0.42 eV on average (at worst 1.15 too low); and 10 loosely measured ones, most in nitrides, by 0.43 eV on average (at worst 1.15 too low). HSE06 did about as well. None was of a halogen or in HfO₂, ZrO₂ or Al₂O₃, and a measured barrier can include trapping or be along a harder direction. The search can miss a lower form or path. A second one, with other random starts and twice the effort, moved 3 of 97 barriers by over 0.1 eV. VASP, on the same structures, came within 0.02 eV of 18 r²SCAN barriers of closed-shell defects in hosts with a gap, on average, and 0.11 at worst.", "migration_barrier_eV": {"r2SCAN": 2.27, "HSE06": 2.33}, "r2SCAN_barrier_is_for_travel": "in all three dimensions", "directions": {"about": "These are r²SCAN's as relaxed, and those by extent count from form A. Directions and planes are in the conventional cell, and stand for their equivalents, which together may span more dimensions than one path does. All but the lowest had a lighter search, and so are upper bounds.", "r2SCAN_barriers_by_extent_of_travel_eV": {"in all three dimensions": 2.32}}, "path": {"about": "Structures and energies here are r²SCAN's as relaxed, before the final single points, and energies count from form A. A letter stands for all of a form's copies by symmetry, and a hop may be taken either way. Up to five of the lowest forms are listed, with those on the path. Other atoms than those named may lie well off their sites. A hop's end can differ from its form's energy, since with few k-points the copies do, and since nearly alike structures count as one form.", "forms": {"A": {"r2SCAN_energy_eV": 0.0, "is": "Zr between the sites. Nearest to the guest are 4 B at 2.22 to 2.38 Å and 6 As at 2.56 to 2.68 Å."}, "B": {"r2SCAN_energy_eV": 1.25, "is": "Zr between the sites, with a displaced B atom 2.3 Å from it. Nearest to the guest are 4 B at 2.24 to 2.41 Å and 6 As at 2.46 to 2.74 Å."}, "C": {"r2SCAN_energy_eV": 1.27, "is": "Zr between the sites, with a displaced B atom 2.6 Å from it. Nearest to the guest are 4 B at 2.24 to 2.61 Å and 6 As at 2.48 to 2.70 Å."}, "D": {"r2SCAN_energy_eV": 1.38, "is": "Zr between the sites. Nearest to the guest are 4 B at 2.27 to 2.38 Å and 6 As at 2.48 to 2.72 Å."}, "E": {"r2SCAN_energy_eV": 1.53, "is": "Zr between the sites, with a displaced B atom 2.3 Å from it, and a host atom on another element's site. Nearest to the guest are 3 B at 2.34 to 2.37 Å, 4 As at 2.41 to 2.50 Å and 3 B at 2.68 to 2.76 Å."}, "F": {"r2SCAN_energy_eV": 1.76, "is": "Zr between the sites, with a displaced B atom 2.2 Å from it. Nearest to the guest are 1 B at 2.17 Å, 3 As at 2.46 to 2.55 Å and 3 B at 2.58 to 2.68 Å."}, "G": {"r2SCAN_energy_eV": 1.89, "is": "Zr 0.7 Å from a site of B, with a displaced B atom 2.3 Å from it. Nearest to the guest are 1 B at 2.33 Å, 3 As at 2.42 to 2.46 Å, 1 As at 2.69 Å and 2 B at 2.82 to 2.83 Å."}}, "hops": [{"hop": 1, "between": ["D", "A"], "largest_moves": "B by 1.0 Å", "r2SCAN_energies_along_it_eV": [1.38, 1.44, 1.62, 0.54, 0.0]}, {"hop": 2, "between": ["D", "F"], "largest_moves": "B by 1.2 Å, B by 1.0 Å and Zr by 0.6 Å", "r2SCAN_energies_along_it_eV": [1.4, 1.67, 1.89, 1.81, 1.73]}, {"hop": 3, "between": ["G", "F"], "largest_moves": "Zr by 1.6 Å and As by 1.1 Å", "r2SCAN_energies_along_it_eV": [1.89, 2.06, 2.32, 2.31, 2.19, 1.79, 1.69], "is_the_highest": true, "its_moments_or_occupations_change_on_the_way": true}], "a_sequence_of_hops_that_repeats": [1, 2, 3, 3, 2, 1], "at_the_highest_saddle": "Nearest to the guest are 1 B at 2.25 Å and 4 As at 2.44 to 2.51 Å."}, "other_spins_with_energies_over_this_lowest_form": [{"unpaired_electrons": 2, "lowest_form_eV": {"r2SCAN_in_the_smaller_cell": 0.22}, "top_of_its_path_eV": {"r2SCAN_in_the_smaller_cell": 2.74}}], "r2SCAN_as_relaxed_by_sites_in_the_supercell_eV": {"64": 2.4, "216": 2.33, "64, for the larger cell's form and saddle": 2.4}, "structures": {"about": "The cells are the host's r²SCAN ones. The atoms are those within 4.5 Å of the guest, in Å from it, as r²SCAN relaxed them. The saddle needn't lie beside the lowest form.", "space_group": "F-43m (216)", "conventional_cell_ang": [[4.784, 0.0, 0.0], [0.0, 4.784, 0.0], [0.0, 0.0, 4.784]], "supercell_ang": [[0.0, -14.351, 0.0], [-14.351, 0.0, 0.0], [0.0, 0.0, -14.351]], "lowest_form": ["Zr 0.00 0.00 0.00", "B -1.41 1.41 -0.98", "B -1.41 -0.99 1.41", "B 0.99 1.41 1.41", "B 1.38 -1.37 -1.37", "As 0.13 -2.55 -0.13", "As 0.14 -0.13 -2.55", "As 2.55 -0.13 -0.13", "As -2.67 0.12 0.12", "As -0.11 2.67 0.12", "As -0.11 0.12 2.67", "B 1.22 1.21 -3.61", "B -1.21 -1.22 -3.61", "B -1.21 -3.61 -1.22", "B 3.61 1.21 -1.22", "B 1.22 -3.61 1.21", "B 3.61 -1.22 1.21", "B -3.65 -1.16 -1.16", "B 1.16 3.65 -1.16", "B 1.17 -1.16 3.66", "As -2.40 -2.35 -2.35", "As 2.35 2.41 -2.35", "As 2.35 -2.35 2.41", "B -1.31 3.74 1.32", "B -3.74 1.31 1.32", "B -1.31 1.31 3.74", "As -2.45 2.45 -2.35", "As -2.45 -2.36 2.45", "As 2.36 2.45 2.45", "As -2.47 2.47 2.48", "As 2.50 -2.49 -2.49"], "highest_saddle": ["Zr 0.00 0.00 0.00", "B -1.82 -0.33 1.28", "As 1.35 1.37 1.49", "As -1.65 1.14 -1.49", "As 1.08 -1.64 -1.56", "As -1.16 -2.06 0.85", "B 2.23 2.24 -0.15", "B 2.25 -0.25 2.35", "B -0.28 2.27 2.35", "B -0.26 2.21 -2.58", "B 2.20 -0.26 -2.60", "B 2.20 -2.68 -0.16", "B -2.73 2.27 -0.15", "B -0.11 -2.85 2.34", "B -2.85 0.03 2.40", "As 3.35 0.95 -1.34", "B -2.69 -0.23 -2.59", "As 0.94 3.37 -1.34", "B -0.25 -2.72 -2.63", "As 3.36 -1.43 1.05", "As -1.45 3.39 1.05", "As 0.95 -1.44 3.45", "B -2.68 -2.79 -0.23", "As -1.47 1.06 3.51", "As 0.95 0.96 -3.74", "As 1.06 -3.93 1.06", "As -3.95 1.11 1.07", "As -1.44 -1.43 -3.74", "As -3.82 -1.42 -1.32", "As -1.44 -3.91 -1.42"]}, "warnings_in_any_run_including_those_set_aside": {"cutoff_below_recommended": "The cutoff of 420 eV is below the recommended 500 eV.", "changed_orbitals": "An atom's p, d or f electrons moved to other orbitals or atoms between two SCF runs.", "lost_moment": "An atom or the cell lost its initial magnetic moment.", "neb_electronic_states": "The barrier may be based on energies from two different electronic states.", "neb_end_point": "The last end point is at least 0.016 eV higher than another geometry on the same side of the energy maximum, so the barrier from this end point is underestimated.", "changed_spin": "The magnetic moment of an atom or the cell changed by 0.1 Bohr magnetons between two SCF runs."}, "run_times": ["a first look at one charge, with several r²SCAN relaxations side by side, in our DFT code (65 atoms): 1,025 s on 16 vCPUs (AMD EPYC).", "a stretch of the search, which is many r²SCAN relaxations and elastic bands, in our DFT code, 14 runs (65 to 217 atoms): 4,998 to 7,074 s each on 16 vCPUs (AMD EPYC).", "r²SCAN single point, in our DFT code, 6 runs (65 atoms): 19 to 93 s each on 16 vCPUs (AMD EPYC).", "r²SCAN single point, at the higher cutoff and on the finer mesh, in our DFT code, 5 runs (217 atoms): 198 to 278 s each on 16 vCPUs (AMD EPYC).", "relaxations in r²SCAN and then in HSE06, in our DFT code (65 atoms): 142 s on 16 vCPUs (AMD EPYC).", "elastic bands in r²SCAN and then in HSE06, with their ends' relaxations, in our DFT code, 4 runs (65 atoms): 946 to 1,089 s each on 16 vCPUs (AMD EPYC).", "HSE06 single point, in our DFT code (65 atoms): 107 s on 16 vCPUs (AMD EPYC).", "r²SCAN single points that test a closed shell against spin-polarised states, in our DFT code (217 atoms): 670 s on 16 vCPUs (AMD EPYC).", "r²SCAN and HSE06 single points that test a closed shell against spin-polarised states, in our DFT code, 2 runs (65 atoms): 710 to 877 s each on 16 vCPUs (AMD EPYC)."]}